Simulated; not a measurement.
{"formula": "Ag3PO4", "space_group": "I-42m", "property": "band gap", "method": {"name": "HSE06, without phonons or spin–orbit coupling, but for the values that name the coupling", "program": "dft", "known_error": "In our tests on 80 compounds of Cu or Ag, HSE06 missed the measured gap by 0.35 eV on average, and was usually too narrow."}, "notes": ["HSE06's band edges were sought on its k-mesh, at points where the ground state's bands lie at or near their edges, and where its own levels pointed to a narrower gap. So a place that symmetry doesn't fix is usually taken from those bands, and is only rough.", "Coordinates of k are in the reciprocal axes of the conventional cell."], "caution": "The crystal's structure or ground state is in some doubt; see the notes after the results.", "values": {"band_gap_eV": 1.67, "gap_type": "indirect", "valence_top_at": "near k = (0.54, 0, 0)", "conduction_bottom_at": "Γ", "least_direct_gap_eV": 2.36, "least_direct_gap_at": "Γ", "band_gap_with_spin_orbit_eV": 1.64}, "structure": {"cell": {"a": 4.874, "c": 9.634}, "sites": [["Ag", "2a", 0, 0, 0], ["Ag", "4d", 0, 0.5, 0.25], ["P", "2b", 0, 0, 0.5], ["O", "8i", 0.1831, 0.1831, 0.4074]], "relaxed_in": "r²SCAN", "starting_structure": "a calculated one from the Open Quantum Materials Database"}, "ground_state": {"method": "r²SCAN", "program": "dft", "energy_above_hull_meV_per_atom": 35, "band_gap_eV": 0.45, "magnetic_order": "none"}, "notes_on_the_results": {"notes": ["The gap with spin–orbit coupling is HSE06's, less the 0.03 eV that the coupling takes from the gap in r²SCAN on this structure.", "The remaining notes are on the crystal's structure and ground state.", "The crystal lies 35 meV per atom above another structure of this formula, one built by analogy with a form of Ag₃VO₄, in space group C2/c.", "Another structure of this formula, a measured one (COD 1007043) in space group P-43n, lies 23 meV per atom below the crystal."]}, "run_times": {"this_property": ["HSE06 single point with band energies (8 atoms, 147 k-points, bands at 4 k-points): 19 s on 16 vCPUs (AMD EPYC).", "r²SCAN+SOC single point with band energies (8 atoms, 128 k-points, with a search for the band edges over many further k-points): 14 s on 16 vCPUs (AMD EPYC).", "Together these used 8.8 vCPU-minutes.", "Of these, the runs added for a study of the band edges with spin–orbit coupling (methods run: r²SCAN+SOC) used 3.7 vCPU-minutes.", "A calculation may also rest on runs that weren't added for it."]}}